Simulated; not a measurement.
{"formula": "PrAgSb2", "space_group": "P4/nmm", "property": "Mössbauer parameters", "of": {"nucleus": "121Sb"}, "method": {"name": "r²SCAN+rVV10", "program": "our DFT code", "known_error": "In our tests its isomer shifts missed 16 measured ones by 0.5 mm/s on average, and its quadrupole couplings missed 83 measured ones of various elements, three of them Sb's, by 10% in the median."}, "notes": ["The parameters are for atoms at rest. Velocities are for the γ ray of 37.13 keV. The coupling is eQVzz, for the ground level's tabulated quadrupole moment Q of −543 mb (Stone, IAEA, INDC(NDS)-0833, 2021). A site's number counts its element's sites in the structure's order.", "The isomer shift is against InSb, from the density at the nucleus by a straight line that is fitted to the measured shifts of 16 sites. In our tests that line put InSb itself at +0.47 mm/s, and not at zero. How well it ranks similar crystals hasn't been tested. Any hyperfine field from the 4f moments of Pr is left out.", "Spin–orbit coupling is left out, which can move the gradients at and beside Sb. In our tests it moved some heavy elements' by next to nothing, and Bi's in Bi₂Se₃ by over half.", "The remaining notes are on the crystal's structure and ground state.", "Pr is calculated as trivalent, with its 4f electrons held in the core, so their moment and levels are left out. Its PAW file is pslibrary's, regenerated with an added f projector that was set by agreement with VASP.", "The ground state's values with spin–orbit coupling are our DFT code's without it, plus the changes that VASP finds in r²SCAN, since our DFT code can't add it with our PAW files that hold 4f electrons in the core."], "values": {"sites": {"Sb1": {"isomer_shift_mm_per_s": -1.12, "quadrupole_coupling_mm_per_s": 17.59, "Vzz_1e21_V_per_m2": -40.1, "asymmetry": 0, "Vzz_axis": "along c"}, "Sb2": {"isomer_shift_mm_per_s": 1.0, "quadrupole_coupling_mm_per_s": -4.49, "Vzz_1e21_V_per_m2": 10.2, "asymmetry": 0, "Vzz_axis": "along c"}}, "mean_isomer_shift_mm_per_s": -0.06}, "structure": {"origin_choice": 2, "cell": {"a": 4.359, "c": 10.839}, "sites": [["Pr", "2c", 0.25, 0.25, 0.2638], ["Ag", "2a", 0.75, 0.25, 0], ["Sb", "2b", 0.75, 0.25, 0.5], ["Sb", "2c", 0.25, 0.25, 0.8291]], "relaxed_in": "r²SCAN+rVV10", "starting_structure": "a calculated one from the Materials Project"}, "ground_state": {"method": "r²SCAN+rVV10", "program": "our DFT code", "energy_above_hull_meV_per_atom": 0, "magnetic_order_without_4f_moments": "none"}, "notes_on_the_results": {"notes": ["By Löwdin's projections, Sb1's valence shell holds 1.67 s and 3.39 p electrons, of which the p orbital along the axis of Vzz holds 1.39 electrons, and the two across it 1.00 each on average; Sb2's valence shell holds 1.60 s and 3.94 p electrons, of which the p orbital along the axis of Vzz holds 1.30 electrons, and the two across it 1.32 each on average. These counts move charge from anions to cations, so they compare only between sites with like neighbours, and to about 0.03 electron. In our tests such counts followed large changes of a gradient, but not always those of about 10%. In a few test crystals an s electron was worth about −19 mm/s of shift, and a p electron +1.", "The remaining notes are on the crystal's structure and ground state.", "An estimate puts this formula's other structure higher. It rests on a stored DFT result in VASP's r²SCAN, shifted by a fit to the scale of our DFT code's r²SCAN+rVV10. Only the shift depends on a structure that a learned potential relaxed."]}, "run_times": {"this_property": ["Our DFT code, r²SCAN+rVV10 single point with electric field gradients, 2 runs (8 atoms): 11 s (968 k-points) and 14 s (1,960 k-points) on 16 vCPUs (AMD EPYC).", "Our DFT code, r²SCAN+rVV10 single point (8 atoms, 432 k-points): 33 s on 4 vCPUs (AMD EPYC).", "Together these used 8.9 vCPU-minutes."]}}